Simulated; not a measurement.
{"material": "A free film of tetragonal (P4₂/nmc) Hf0.5Zr0.5O2 with (110) faces, 5 layers of cations thick, at its crystal's own lattice, bare", "series": ["A free film of tetragonal (P4₂/nmc) Hf0.5Zr0.5O2 with (110) faces, at its crystal's own lattice, bare. What changes is the thickness.", "A free film of a compound in the phase tetragonal (P4₂/nmc) with (110) faces, 5 layers of cations thick, at its crystal's own lattice, bare. What changes is the compound.", "A free film of Hf0.5Zr0.5O2 with faces that come from the fluorite cube's {100}, 5 layers of cations thick, at its crystal's own lattice, bare. What changes is the phase and its face."], "method": "Plane-wave PAW DFT in VASP 6.6.1, with static nuclei and a 600 eV cutoff, on a neutral periodic film of Hf5Zr5O20 with 14 Å of vacuum and a dipole correction. It was cut from the crystal's r²SCAN+rVV10 structure (indexed on a cell of 3.580, 3.580 and 5.181 Å at 90.0°, 90.0° and 90.0°), with a face of 5.062 × 5.181 Å at 90.0°. Hf and Zr fill alternate planes, which cross the film. Energies are on a 2×2 k-mesh that is shifted off Γ. Levels are on a 2×2 one with Γ, which can miss a band's edge, and so are HSE06's energies, as differences from r²SCAN+rVV10's. One-shot HSE06 is HSE06's energy and levels on r²SCAN+rVV10's orbitals, without self-consistency. There is no vibrational energy, substrate or electrode. The learned potential PET-MAD, with an electrostatic term of ours, relaxed 149 arrangements of a face on 1 cut between the layers of cations, with the inside held, and then 39 whole films. It also relaxed 13 starts made from the forms that like films take at another thickness or strain, in a smaller cell or in a like compound, or from its own with Hf and Zr exchanged. With steps from PET-MAD, r²SCAN+rVV10 relaxed 7 structures, and this is the lowest. The others ended +0.04, +0.28, +0.33, +0.35, +1.21 and +1.21 eV from it. One that only DFT keeps may have little or no barrier against leaving its phase. No larger cell was searched, and no other phase unless this film or a like one fell into it. Every atom was free, with no symmetry. The other functionals' values are single points on that structure and on its crystal's. By our own marks, a film keeps its phase if at most a twentieth of its middle layers' bonds break, as few are new, and as vectors they lie within 0.3 Å of the crystal's on average, and keep 40% of the differences between their lengths. A bond that moves by over 1.2 Å counts as broken.", "known_errors": ["r²SCAN+rVV10's bare surface energies, as means over Wulff shapes, against 17 measured on oxides, nearly all by calorimetry on powders: 28% off on average (our mark is 25%), and 7 are too large in size; the changes between them are 79% off (mark 50%), and 37 of 49 go the right way. This missed our marks. The measurements disagree too: monoclinic ZrO2 has 3.45 J/m² by its heat of solution (Radha et al., 2009), and 1.93 by that of adsorbing water (Drazin and Castro, 2015).", "r²SCAN+rVV10's shifts of the outer atoms, against 18 from diffraction on TiO2, Al2O3, MgO and ZnO: 64% off on average (our mark is 40%), and 12 are too large in size; 16 of 18 have the right sign. This missed our marks.", "The crystals' ionisation energies in HSE06, one-shot or self-consistent, against 9 from photoemission on oxides and GaN: 7% off on average (our mark is 10%), and 3 are too large in size; the changes between them are 71% off (mark 50%), and 24 of 27 go the right way. This missed our marks.", "A search with twice the effort, from another seed, found a lower form, by over 0.02 J/m², in 0 of 40 bare films that keep their phase. The largest gain was 0.00 J/m², or 0% of their mean surface energy.", "The records give the forms so found, but a film with no such start may have missed as much.", "In PBEsol, Quantum ESPRESSO's energies for each area differ from VASP's by 1.1% on average, in 82 of our bare films.", "On average over the 306 of our bare Hf0.5Zr0.5O2 films that had both, one-shot HSE06 differs from self-consistent HSE06 by 0.2% in the energy for each area, +0.05 eV (+0.6%) in the ionisation energy and +0.13 eV (+2.4%) in the gap."], "doubts": ["Some of these results are doubtful; see the notes after them."], "thickness_at_the_crystal's_density_nm": 1.27, "r²SCAN+rVV10_phase": "Of the 32 bonds that its middle has as cut, it has broken 4, and it has made 0 new. As vectors they lie 0.72 Å from the crystal's, and have 0% of the differences between their lengths. The coordination there is 6.4. So it has left its phase, as it was cut. Of the compound's crystals that we calculated, each turned and strained to fit, the nearest to its middle is monoclinic (P2₁/c), with the atoms a root-mean-square 0.16 Å off, and the next is non-polar orthorhombic (Pbcn), at 0.32 Å. That is no close fit.", "energies": {"about": "The film's energy over that of its crystal, for the area of its two faces, so it's their mean.", "excess_energy_J_per_m2": {"r²SCAN+rVV10": 1.617, "r²SCAN": 1.31, "PBEsol": 1.278, "LDA": 1.615, "one-shot HSE06": 1.142, "HSE06": 1.144, "spread_as_percent_of_the_main_value": 29}, "the_compound's_usual_phase": "monoclinic (P2₁/c)", "the_film's_energy_over_that_phase's_crystal_meV_per_cation": {"r²SCAN+rVV10": 624.1, "r²SCAN": 543.0, "PBEsol": 525.1, "LDA": 613.4, "one-shot HSE06": 499.9, "HSE06": 499.2}, "its_own_crystal's_part_of_that_meV_per_cation": {"r²SCAN+rVV10": 94.9, "r²SCAN": 114.1, "PBEsol": 106.6, "LDA": 84.7, "one-shot HSE06": 125.9, "HSE06": 124.8}}, "r²SCAN+rVV10_stress": {"about": "The film's stress beyond its crystal's, as the mean of its two faces. It's positive where a face would shrink, and x is along the cell's first axis.", "excess_stress_N_per_m": {"xx": 1.01, "yy": 2.92, "xy": -0.18}}, "levels_eV": {"the_top's_vacuum_over_the_bottom's": {"r²SCAN+rVV10": -0.08, "r²SCAN": -0.08, "PBEsol": -0.08, "LDA": -0.08, "HSE06": -0.08}, "about_the_edges": "Against the vacuum beside each face. The film's own edges are its last filled and first empty levels, wherever in the film they lie.", "the_film's_own_edges": {"r²SCAN+rVV10": {"top": {"ionisation_energy": 7.38, "electron_affinity": 3.33}, "bottom": {"ionisation_energy": 7.46, "electron_affinity": 3.41}, "gap": 4.05}, "one-shot HSE06": {"top": {"ionisation_energy": 8.15, "electron_affinity": 2.89}, "bottom": {"ionisation_energy": 8.23, "electron_affinity": 2.96}, "gap": 5.26}, "HSE06": {"top": {"ionisation_energy": 8.09, "electron_affinity": 2.95}, "bottom": {"ionisation_energy": 8.18, "electron_affinity": 3.03}, "gap": 5.15}}}, "r²SCAN+rVV10_structure": {"about": "Coordinations are Hoppe's effective ones, with their weighted bond lengths. An anion's charge is Bader's, with its hydrogens'. A face's anions are those down to 1.2 Å under its outer layer of cations.", "space_group_within_0.05_A": "P1", "its_cut_leaves_two_like_faces": true, "the_crystal": {"coordination": 6.7, "bond_A": 2.15, "bader_charge_e": 2.68, "anions": ["8 O on 4 cations at 2.22 Å, -1.34 e"]}, "layers_of_cations_from_the_top": {"coordination": [4.9, 6.2, 6.4, 6.2, 4.8], "bond_A": [2.057, 2.114, 2.12, 2.114, 2.053], "bader_charge_e": [2.6, 2.66, 2.66, 2.66, 2.59]}, "spacings_between_them_A": [2.653, 2.665, 2.649, 2.67], "their_changes_from_the_crystal's_percent": [4.8, 5.3, 4.7, 5.5], "each_face's_anions_and_any_foreign_ones_inside": {"top": ["2 O on 2 cations at 2.03 Å, -1.27 e", "1 O on 3 cations at 2.06 Å, -1.28 e", "1 O on 4 cations at 2.24 Å, -1.37 e"], "bottom": ["2 O on 2 cations at 2.03 Å, -1.27 e", "1 O on 3 cations at 2.06 Å, -1.29 e", "1 O on 4 cations at 2.24 Å, -1.37 e"]}, "cell_A": [[5.062, 0.0, 0.0], [0.0, 5.181, 0.0], [0.0, 0.0, 26.7]], "fractional_positions": {"O": "0.0897 0.2815 0.7374; 0.6389 0.7883 0.7264; 0.5740 0.2814 0.6738; 0.1727 0.7369 0.6606; 0.1011 0.2309 0.6405; 0.7084 0.6789 0.6239; 0.6322 0.1859 0.5759; 0.2534 0.7375 0.5576; 0.1684 0.2519 0.5426; 0.7896 0.8013 0.5236; 0.7135 0.3034 0.4762; 0.3310 0.7489 0.4577; 0.2466 0.2450 0.4428; 0.8635 0.6884 0.4249; 0.7909 0.1901 0.3758; 0.3925 0.7292 0.3601; 0.3298 0.2447 0.3394; 0.9214 0.7858 0.3263; 0.8739 0.2964 0.2730; 0.4101 0.7819 0.2626", "Zr": "0.3331 0.0317 0.7043; 0.9452 0.9487 0.5932; 0.4717 0.0366 0.5071; 0.1046 0.9547 0.3941; 0.6374 0.0313 0.3040", "Hf": "0.8660 0.5210 0.6941; 0.3894 0.4503 0.6063; 0.0313 0.5361 0.4929; 0.5520 0.4531 0.4074; 0.1699 0.5398 0.2976"}}, "notes_on_the_results": {"doubts": ["This film has left the phase that it was cut from, so its values are those of what it became, and its energy for each area isn't that phase's surface energy. "]}, "run_times": ["a crystal's r²SCAN+rVV10 relaxation in VASP, with steps from PET-MAD, 5 runs (12 to 24 atoms): 246 to 776 s each on 16 vCPUs (AMD EPYC, Intel Xeon).", "a search of the faces with the learned potential PET-MAD, 2 runs (30 atoms): 220 to 370 s each on 16 vCPUs (Intel Xeon).", "a film's r²SCAN+rVV10 relaxation in VASP, with steps from PET-MAD, 11 runs (30 atoms): 285 to 2,167 s each on 16 vCPUs (AMD EPYC, Intel Xeon).", "relaxations with the learned potential PET-MAD, 2 runs (30 atoms): 75 to 92 s each on 8 vCPUs (AMD EPYC).", "a film's single points in VASP, in r²SCAN+rVV10, r²SCAN, PBEsol and the LDA, with Bader's charges by critic2 (30 atoms): 586 s on 16 vCPUs (AMD EPYC).", "a film's one-shot HSE06 single point in VASP, after one in r²SCAN+rVV10 (30 atoms): 259 s on 16 vCPUs (AMD EPYC).", "a film's HSE06 single point in VASP, after one in r²SCAN+rVV10 (30 atoms): 1,641 s on 16 vCPUs (AMD EPYC).", "a crystal's single points in VASP, in r²SCAN+rVV10, r²SCAN, PBEsol and the LDA, with Bader's charges by critic2 (12 atoms): 136 s on 8 vCPUs (Intel Xeon).", "a crystal's one-shot HSE06 single point in VASP, after one in r²SCAN+rVV10, 3 runs (12 atoms): 97 to 210 s each on 8 vCPUs (AMD EPYC).", "a crystal's HSE06 single point in VASP, after one in r²SCAN+rVV10 (12 atoms): 750 s on 16 vCPUs (AMD EPYC).", "a crystal's single points in VASP, in r²SCAN+rVV10, r²SCAN, PBEsol and the LDA, with Bader's charges by critic2, 2 runs (12 atoms): 192 to 322 s each on 16 vCPUs (AMD EPYC).", "a crystal's HSE06 single point in VASP, after one in r²SCAN+rVV10, 2 runs (12 atoms): 929 to 1,123 s each on 32 vCPUs (AMD EPYC)."]}